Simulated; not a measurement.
{"formula": "LiNpZrSe4", "space_group": "Imma", "property": "relaxed structure and formation energy", "method": {"name": "r²SCAN+rVV10", "program": "dft", "known_error": "On compounds of Pa to Cm in our tests, with or without rVV10, it missed over 50 measured formation enthalpies by 0.07 to 0.08 eV per atom and 147 volumes by 2.2% on average."}, "notes": ["A learned potential took the relaxation's first steps, and DFT finished it. No distortion of lower symmetry was looked for, except any that an order of spins or orbitals brings, so the crystal may be unstable against one.", "The values with spin–orbit coupling rest on a further run, with no atom moved and the spins started along c. All the others leave it out. With Pa to Cm we haven't tested the coupling's effect on the formation energy against measurement, and it can differ much between functionals and between programs.", "The hull is built from a list of measured and predicted phases of these elements, in the same method. Most of those were relaxed by a learned potential and then loosely by DFT, which in a few left the potential's cell as it was.", "In our tests the cohesive energies of 22 transition metals missed by 0.4 eV per atom on average, and a compound carries its elements' errors in proportion.", "In our tests the cohesive energies of Th to Cm missed by up to 1 eV per atom.", "A label such as Se1 counts that element's sites, in the structure's order.", "The formation energy is relative to bcc Li, α-Np, ω-Zr (lower in r²SCAN+rVV10 than its usual form) and trigonal Se.", "Our list of phases has no other structure of this formula, so none was compared.", "A partly filled 5f shell has several states in r²SCAN, and a calculation can end in one that is up to 0.1 eV per atom above the lowest, with another gap and another ranking of the magnetic orders.", "The moments on neptunium are the spins alone, without the orbital moment, which opposes the spin and is usually as large or larger. The real moments on neptunium, and their order, may be quite different, or they may vanish.", "Neptunium has no stable isotope, so this crystal is radioactive.", "r²SCAN+rVV10 can give a metal moments that are too large, or that the real one lacks, and can choose the wrong order."], "caution": "Some of these results are doubtful; see the notes after them.", "values": {"formation_energy_eV_per_atom": -1.63, "energy_above_hull_meV_per_atom": 39, "cohesive_energy_eV_per_atom": 4.96, "band_gap_eV": 0.0, "states_at_fermi_level_per_eV_per_atom": 0.08, "unenhanced_sommerfeld_coefficient_mJ_per_K2_per_mol_of_atoms": 0.19, "density_g_per_cm3": 5.76, "volume_Å3_per_atom": 26.8, "magnetic_order": "ferromagnetic", "kind_of_order_is_decided_in_this_method": false, "net_moment_μB_per_formula_unit": 4.0, "formation_energy_with_spin_orbit_eV_per_atom": -1.605, "band_gap_with_spin_orbit_eV": 0.0, "states_at_fermi_level_with_spin_orbit_per_eV_per_atom": 0.13, "dimensions_of_bonding": 3, "is_polar": false, "nearest_neighbours_Å": {"Li–Se": 2.54, "Zr–Se": 2.68, "Np–Se": 2.89}, "neighbours": {"Li": "4 Se (2 at 2.54 and 2 at 2.66 Å) [LiSe₄ tetrahedron, angles 99 to 119°]", "Np": "6 Se (4 at 2.89 and 2 at 2.91 Å) [NpSe₆ octahedron, angles 84 to 96°]", "Zr": "6 Se (2 at 2.68 and 4 at 2.72 Å) [ZrSe₆ octahedron]", "Se1": "1 Li at 2.66 Å, 2 Zr at 2.72 Å and 1 Np at 2.91 Å", "Se2": "1 Li at 2.54 Å, 1 Zr at 2.68 Å and 2 Np at 2.89 Å"}, "shortest_distances_of_other_pairs_Å": {"Zr–Zr": 3.92}, "lowest_mixture_of_other_formulas": [{"formula": "Li2ZrSe3", "space_group": "C2/m", "share_of_atoms": 0.429, "formation_energy_eV_per_atom": -1.54, "structure_is_by_analogy": true}, {"formula": "Np2Se3", "space_group": "I-42d", "share_of_atoms": 0.357, "formation_energy_eV_per_atom": -1.882, "structure_is_from": "the Materials Project"}, {"formula": "ZrSe2", "space_group": "P-3m1", "share_of_atoms": 0.214, "formation_energy_eV_per_atom": -1.57, "structure_is_from": "the Materials Project"}], "energy_above_that_mixture_meV_per_atom": 39}, "structure": {"cell": {"a": 7.83, "b": 8.355, "c": 11.469}, "sites": [["Li", "4e", 0, 0.25, 0.6284], ["Np", "4a", 0, 0, 0], ["Zr", "4c", 0.25, 0.25, 0.25], ["Se", "8h", 0, 0.0237, 0.2531], ["Se", "8i", 0.2536, 0.25, 0.016]], "relaxed_in": "r²SCAN+rVV10", "before_relaxation": {"source": "a calculated one from the Alexandria database", "space_group": "Imma", "cell": {"a": 7.853, "b": 8.364, "c": 11.405}, "sites": [["Li", "4e", 0, 0.25, 0.6318], ["Np", "4a", 0, 0, 0], ["Zr", "4c", 0.25, 0.25, 0.25], ["Se", "8h", 0, 0.0214, 0.2515], ["Se", "8i", 0.2478, 0.25, 0.0117]]}}, "notes_on_the_results": {"notes": ["The states at the Fermi level are averaged over about 0.1 eV. Its bands overlap so little that this average may be what gives it most of them, so they and the Sommerfeld coefficient are only rough.", "Through its 4 Se, Li shares corners with 6 Np and 6 Zr. Through its 6 Se, Np shares edges with 2 Np and 4 Zr, and corners with 6 Li. Through its 6 Se, Zr shares edges with 4 Np and 2 Zr, and corners with 6 Li.", "The magnetic order is undecided, since the lowest states are too close to rank with confidence.", "Any gap is under 0.05 eV, as the valence and conduction bands touch or nearly do. r²SCAN puts the filled 5f levels of neptunium too high and the empty ones too low, which can close a gap, and then makes its magnetic order unreliable.", "With spin–orbit coupling it has no gap, as the valence and conduction bands, of both spins together, overlap by at least 0.04 eV. Without it there is none, as they overlap by at least 0.02 eV. The two overlaps come from different k-points, so a change in them needn't all be the coupling's.", "Its bands, in r²SCAN+rVV10, touch or overlap only slightly, and that functional can close a real gap."]}, "run_times": {"relaxation_and_ground_state": ["The learned potential PET-OMat, first guess at the structure, which DFT may not use (14 atoms): 9 s on 4 vCPUs (Intel Xeon).", "r²SCAN+rVV10 single point (14 atoms, 3×3×3 k-mesh, spin-polarised): 3.9 min on 4 vCPUs (Intel Xeon).", "r²SCAN+rVV10 single point, 10 runs (spin-polarised): from 39 s (14 atoms, 128 k-points, light settings) to 13 min (28 atoms, 144 k-points) on 16 vCPUs (Intel Xeon), summing to 25 min.", "r²SCAN+rVV10 relaxation (14 atoms, 5×5×5 k-mesh, spin-polarised, 6 steps): 2.9 min on 16 vCPUs (Intel Xeon).", "r²SCAN+rVV10 single point with band energies, 3 runs (14 atoms, 288 k-points, spin-polarised): from 2.5 min (bands at 21 k-points) to 3.5 min (bands at 25 k-points) on 16 vCPUs (Intel Xeon), summing to 8.6 min.", "r²SCAN+rVV10 single point with density of states (14 atoms, 4×4×4 k-mesh, 8×8×8 k-mesh for the density of states, spin-polarised): 99 s on 16 vCPUs (Intel Xeon).", "r²SCAN+rVV10+SOC single point with density of states (14 atoms, 4×4×4 k-mesh, 8×8×8 k-mesh for the density of states): 14 min on 16 vCPUs (Intel Xeon).", "r²SCAN+rVV10+SOC single point with band energies (14 atoms, 4×4×4 k-mesh, bands at 15 k-points): 7.3 min on 16 vCPUs (Intel Xeon).", "Together these used 16 vCPU-hours."]}}